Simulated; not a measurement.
{"property": "core-level binding energies and their shifts (XPS)", "surface": "hydroxylated monoclinic HfO₂(-111), with 2.3 terminal OH and 2.3 bridging OH per nm²", "species": "SOCl2 (thionyl chloride), after a reaction on the surface. It is split into ClOS (bonded to the surface's Hf and O) and Cl (bonded to the surface's Hf). Within the adsorbate 1 S–Cl bond opened. Within the slab 1 O–H bond opened and 1 O–H bond formed.", "structure_from": "r²SCAN+rVV10 in our DFT code relaxed it, after a search with a learned potential. That search was for the whole adsorbate and met this product on the way, so other products may lie lower, and the barrier to it wasn't calculated. In that functional it lies at -2.65 eV from the clean slab and the free adsorbate.", "series": ["Core levels of the products of the adsorption of chlorinating gases on hydroxylated monoclinic HfO₂(-111), with 2.3 terminal OH and 2.3 bridging OH per nm², changing the gas", "Core levels of the products of the adsorption of compounds of S on hydroxylated monoclinic HfO₂(-111), with 2.3 terminal OH and 2.3 bridging OH per nm², changing the ligands", "Core levels of the products of the adsorption of SOCl2 on hydroxylated crystalline oxides, changing the oxide", "Core levels of the products of the adsorption of SOCl2 on the metals, nitrides and oxides that meet in selective deposition, changing the surface", "Core levels of the products of the adsorption of SOCl2 on monoclinic HfO₂(-111), changing how the surface is ended"], "slab": "The slab was cut from the bulk crystal, with 3 trilayers, of which the lowest is held. Water was split on it, at places that were sought with the learned potential PET-MAD and ranked in r²SCAN+rVV10. Its back has the same ending, which is held too. Here its cell has 12 H, 79 O, 36 Hf, S and 2 Cl in all, on 1.31 nm², which makes 0.76 of the added species per nm². A terminal OH can lean over to bridge two Hf at almost no change of energy, so an adsorbate can move it. On the like face of ZrO₂ every OH is bridging.", "definition": "A binding energy is the energy that takes one electron out of that atom's core shell, with the other electrons relaxed and the nuclei held, as in the main line of an X-ray photoelectron spectrum (XPS). It counts from the clean face's vacuum level, with the substrate's own lines held where they are on the clean face, as spectra are aligned in practice. A measured spectrum counts from the sample's Fermi level, and so lies several eV lower, so it's the distances between the lines here, the substrate's included, that compare with one. A shift is this line less the other, so that a positive one is a higher binding energy. Its initial-state part is the change in the depth of the shell's Kohn–Sham level without a hole, and its final-state part is the rest, which is negative where the hole is better screened. Satellites, multiplets and vibrations are left out.", "method": "Plane-wave PAW DFT in VASP 6.6.1, in r²SCAN, HSE06 and PBEsol, all on that one structure, with a cutoff of 450 eV, real-space projectors, Gaussian smearing of 0.05 eV, the Γ point, and the Coulomb kernel cut off across the vacuum. The PAW files are H, O, Hf_sv_GW, S_GW and Cl_GW. Each energy is the difference of two self-consistent total energies, with and without the hole (ΔSCF). The hole is spherical and has no spin, and the rest of the core is frozen. The runs have no spin. The electron leaves the slab. Our own classical correction turns the thin slab, with a hole in every cell, into a thick solid with one hole. It treats the hole as a charge in a layered dielectric (after Komsa and Pasquarello, Phys. Rev. Lett. 110, 095505, 2013), whose permittivity is the slab's own answer to a field in r²SCAN. With a hole the bands' fillings are held, with few or no empty bands, so VASP's warnings of too few bands and of their order are expected. The energy is minimised until a step gains under 3 meV, or for at most 16 steps (twice, if those still gain over 30), in PBEsol from the ground state's orbitals, and then in each other functional from the last one's. That aims at the state which grows out of the ground state, though where the hole pulls an empty level down, electrons can drift into it. Charges are Bader's, from critic2, and count the hole's own. They're only a rough guide to a shift, since a hole makes its atom's basin swell, and the border between two atoms of one element moves easily. So a species' gain of Bader electrons overstates what the hole draws from the slab, most of all where its atom is bonded to the surface. A bond here is a distance within about 0.4 Å of the sum of two covalent radii.", "scale": "The calculation gives only differences, so each functional is made to match one measured line of each element, which no shift depends on: Cl 2p3/2 at 207.39 eV in HCl gas (as given by Beach, 1985); S 2p3/2 at 170.2 eV in H2S gas (as given by Jolly, 1980); O 1s at 539.9 eV in H2O gas (as given by Ozaki et al., 2016); Hf 4f7/2 at 14.2 eV from the Fermi level in hafnium (as given by the X-Ray Data Booklet), with HSE06 made to match r²SCAN on HfCl4 gas instead. ", "known_errors": "Our lab check was on OH, water and small molecules on oxides, half of them on TiO₂. r²SCAN missed 14 measured shifts between two lines of one element in one sample by 0.30 eV on average, or 11% of their mean size (HSE06 by 0.31 eV and PBEsol by 0.29 eV), and by 1.1 at most, and had the right sign in 14 of the 14 of 0.2 eV or more. It missed 4 distances between lines of unlike elements by 0.34 eV on average, or 0.16% (HSE06 by 0.26 eV and PBEsol by 0.53 eV), and by 0.5 at most. That met our own marks. It had no case like this one, with such a species on this sort of substrate, so these values' errors may be larger. A transition metal's own line in a compound is less sure: r²SCAN missed 6 measured shifts of Ti, Cr, Fe and Co between gases by 0.45 eV on average, or 18% (HSE06 by 0.30 eV). The scale of Hf is set in a metallic crystal, and carries over to other materials less well. On such scales r²SCAN's binding energies of gases were off from measurements by -0.1 to +0.1 eV for Sn, -1.2 to -0.3 eV for Ti, -1.1 to -0.3 eV for Cr, +0.3 to +0.4 eV for Fe and +0.2 to +0.9 eV for Co (at most 0.3%), and no other element was tested. A distance between such a line and another element's has that error too, and shifts between like compounds should be surer. On the molecules by which we chose the PAW files, r²SCAN's shifts differed on average from those of all-electron PySCF, whose whole core relaxes, by 0.09 eV for Cl (3%; 7 molecules; 0.03 eV in the final-state part alone), 0.29 eV for S (6%; 6 molecules; 0.05 eV in the final-state part alone), 0.03 eV for O (2%; 8 molecules; 0.05 eV in the final-state part alone) and 0.04 eV for Hf (2%; 3 molecules; 0.25 eV in the final-state part alone). In tests on a few insulators and semiconductors, a line moved by 0.03 eV on average and 0.16 at most with the holes twice as far apart, at the same coverage (21 holes, in PBEsol); by 0.03 eV on average and 0.10 at most with a thicker slab (9 holes, in PBEsol); by 0.01 eV on average and 0.08 at most with a finer k-mesh (15 holes, in PBEsol); by 0.03 eV on average and 0.13 at most with a cutoff of 600 eV and exact projectors (9 holes, in r²SCAN). Between our thin slabs of one compound, the distance of the substrate's own lines from each other varies by up to about 0.4 eV (0.7 in SrTiO₃). No shift of a surface species from a free molecule was checked against measurements, and such a one also has the error of the face's vacuum level. The lines are for this coverage, and include the field of the species in the other cells. In three PBEsol tests outside metals, a quarter of the coverage moved a line by 0.14 to 0.37 eV, or 14 to 27% of the species' change to the vacuum level. A line also depends on its structure: bonds 0.02 Å shorter moved one molecule's Hf 4f by 0.22 eV.", "substrate": {"about": "Its own lines are of a hole on one atom near the clean slab's middle, which is only 5 Å under its outermost atoms, moved by their initial-state shifts to the mean of that element's atoms there.", "binding_energy_eV": {"Hf 4f7/2": {"r²SCAN": 21.33, "HSE06": 21.31, "PBEsol": 20.97}, "O 1s": {"r²SCAN": 535.2, "HSE06": 535.2, "PBEsol": 535.35}}, "standard_deviation_of_those_atoms'_levels_in_r²SCAN_eV": {"Hf": 0.05, "O": 0.21}, "electronic_permittivity_in_the_slab's_middle_in_r²SCAN": 4.5, "change_of_the_vacuum_level_from_the_clean_face's_in_r²SCAN_eV": 0.17}, "lines": [{"line": "Cl 2p3/2", "atom": "Cl1", "which_is": "Cl, bonded to Hf of the surface", "atoms_like_it_with_itself": 1, "bond_lengths_ang": {"surface Hf": [2.51]}, "height_over_the_clean_face's_outermost_heavy_atom_ang": 0.9, "binding_energy_eV": {"r²SCAN": 203.2, "HSE06": 203.2, "PBEsol": 203.26}, "shifts": [{"from": "free SOCl2's Cl bonded to S", "eV": {"r²SCAN": -3.23, "HSE06": -3.25, "PBEsol": -3.17}, "initial-state_part_in_r²SCAN_eV": -2.23, "final-state_part_in_r²SCAN_eV": -1.0}], "in_r²SCAN": {"bader_charge_without_and_with_the_hole_e": [-0.71, 0.05], "species'_gain_of_bader_electrons_with_the_hole": 0.21, "correction_for_the_hole's_images_already_included_eV": 2.58}}, {"line": "S 2p3/2", "atom": "S2", "which_is": "S in ClOS, bonded to O and Cl, and to O of the surface", "atoms_like_it_with_itself": 1, "bond_lengths_ang": {"O": [1.47], "Cl": [2.36], "surface O": [1.5]}, "height_over_the_clean_face's_outermost_heavy_atom_ang": 1.1, "doubt": "Its energy was slow to settle, probably as electrons drifted into a level that the hole pulls down. So every functional's value may include some or all of that transfer, and a measured line may be split, or lie higher. ", "binding_energy_eV": {"r²SCAN": 172.58, "HSE06": 173.01, "PBEsol": 172.27}, "shifts": [{"from": "free SOCl2's S bonded to O and 2 Cl", "eV": {"r²SCAN": -1.82, "HSE06": -1.57, "PBEsol": -1.89}, "initial-state_part_in_r²SCAN_eV": -0.07, "final-state_part_in_r²SCAN_eV": -1.75}], "in_r²SCAN": {"bader_charge_without_and_with_the_hole_e": [2.25, 1.86], "species'_gain_of_bader_electrons_with_the_hole": 0.78, "correction_for_the_hole's_images_already_included_eV": 2.49}}, {"line": "O 1s", "atom": "O3", "which_is": "O in ClOS, bonded to S, and to Hf of the surface", "atoms_like_it_with_itself": 1, "bond_lengths_ang": {"S": [1.47], "surface Hf": [2.42]}, "height_over_the_clean_face's_outermost_heavy_atom_ang": 0.5, "binding_energy_eV": {"r²SCAN": 537.87, "HSE06": 537.89, "PBEsol": 537.84}, "shifts": [{"from": "the substrate's own line", "eV": {"r²SCAN": 2.66, "HSE06": 2.7, "PBEsol": 2.49}, "initial-state_part_in_r²SCAN_eV": 2.08, "final-state_part_in_r²SCAN_eV": 0.58}, {"from": "free SOCl2's O bonded to S", "eV": {"r²SCAN": -1.27, "HSE06": -1.17, "PBEsol": -1.36}, "initial-state_part_in_r²SCAN_eV": 0.12, "final-state_part_in_r²SCAN_eV": -1.39}], "in_r²SCAN": {"bader_charge_without_and_with_the_hole_e": [-1.26, -0.75], "species'_gain_of_bader_electrons_with_the_hole": 0.31, "correction_for_the_hole's_images_already_included_eV": 2.55}}, {"line": "Cl 2p3/2", "atom": "Cl4", "which_is": "Cl in ClOS, bonded to S, and to Hf of the surface", "atoms_like_it_with_itself": 1, "bond_lengths_ang": {"S": [2.36], "surface Hf": [2.72]}, "height_over_the_clean_face's_outermost_heavy_atom_ang": 0.9, "binding_energy_eV": {"r²SCAN": 204.22, "HSE06": 204.24, "PBEsol": 204.22}, "shifts": [{"from": "free SOCl2's Cl bonded to S", "eV": {"r²SCAN": -2.2, "HSE06": -2.22, "PBEsol": -2.2}, "initial-state_part_in_r²SCAN_eV": -0.63, "final-state_part_in_r²SCAN_eV": -1.57}], "in_r²SCAN": {"bader_charge_without_and_with_the_hole_e": [-0.44, 0.1], "species'_gain_of_bader_electrons_with_the_hole": 0.27, "correction_for_the_hole's_images_already_included_eV": 2.58}}, {"line": "Hf 4f7/2", "atom": "Hf5", "which_is": "surface Hf bonded to 6 O, and to O of the species", "atoms_like_it_with_itself": 1, "bond_lengths_ang": {"O": [2.02, 2.09, 2.13, 2.14, 2.15, 2.28], "species O": [2.42]}, "height_over_the_clean_face's_outermost_heavy_atom_ang": -1.9, "binding_energy_eV": {"r²SCAN": 21.48, "HSE06": 21.47, "PBEsol": 21.12}, "shifts": [{"from": "the substrate's own line", "eV": {"r²SCAN": 0.15, "HSE06": 0.17, "PBEsol": 0.15}, "initial-state_part_in_r²SCAN_eV": 0.09, "final-state_part_in_r²SCAN_eV": 0.06}], "in_r²SCAN": {"bader_charge_without_and_with_the_hole_e": [2.66, 2.8], "correction_for_the_hole's_images_already_included_eV": 2.28}}, {"line": "O 1s", "atom": "O6", "which_is": "surface O bonded to Hf, and to S of the species", "atoms_like_it_with_itself": 1, "bond_lengths_ang": {"Hf": [2.37], "species S": [1.5]}, "hydrogen_bonds": ["accepted from O, 1.74 Å from the H"], "height_over_the_clean_face's_outermost_heavy_atom_ang": 0.2, "binding_energy_eV": {"r²SCAN": 537.92, "HSE06": 537.94, "PBEsol": 537.9}, "shifts": [{"from": "the substrate's own line", "eV": {"r²SCAN": 2.72, "HSE06": 2.74, "PBEsol": 2.55}, "initial-state_part_in_r²SCAN_eV": 2.07, "final-state_part_in_r²SCAN_eV": 0.65}], "in_r²SCAN": {"bader_charge_without_and_with_the_hole_e": [-1.32, -0.79], "correction_for_the_hole's_images_already_included_eV": 2.53}}, {"line": "O 1s", "atom": "O7", "which_is": "surface O bonded to 2 H and 2 Hf", "atoms_like_it_with_itself": 1, "bond_lengths_ang": {"H": [0.98, 0.99], "Hf": [2.28, 2.47]}, "hydrogen_bonds": ["donated to O, 1.74 Å from the H"], "height_over_the_clean_face's_outermost_heavy_atom_ang": -0.5, "binding_energy_eV": {"r²SCAN": 539.56, "HSE06": 539.57, "PBEsol": 539.39}, "shifts": [{"from": "the substrate's own line", "eV": {"r²SCAN": 4.35, "HSE06": 4.38, "PBEsol": 4.05}, "initial-state_part_in_r²SCAN_eV": 2.75, "final-state_part_in_r²SCAN_eV": 1.6}], "in_r²SCAN": {"bader_charge_without_and_with_the_hole_e": [-1.33, -0.97], "correction_for_the_hole's_images_already_included_eV": 2.44}}, {"line": "Hf 4f7/2", "atom": "Hf8", "which_is": "surface Hf bonded to 6 O, and to Cl of the species", "atoms_like_it_with_itself": 2, "bond_lengths_ang": {"O": [2.05, 2.05, 2.13, 2.16, 2.16, 2.21], "species Cl": [2.72]}, "height_over_the_clean_face's_outermost_heavy_atom_ang": -1.6, "binding_energy_eV": {"r²SCAN": 21.52, "HSE06": 21.51, "PBEsol": 21.15}, "shifts": [{"from": "the substrate's own line", "eV": {"r²SCAN": 0.19, "HSE06": 0.2, "PBEsol": 0.18}, "initial-state_part_in_r²SCAN_eV": 0.11, "final-state_part_in_r²SCAN_eV": 0.08}], "in_r²SCAN": {"bader_charge_without_and_with_the_hole_e": [2.65, 2.79], "correction_for_the_hole's_images_already_included_eV": 2.31}}], "agreement_of_the_functionals": {"shifts_whose_sign_they_agree_on": 9, "shifts_whose_sign_they_disagree_on": 0, "their_mean_span": "0.15 eV, or 7% of the shifts' mean size"}, "clean_face's_top_atoms'_binding_energies_in_r²SCAN_eV": ["O bonded to H and Hf, 0.0 Å deep: 535.96", "Hf bonded to 7 O, 1.9 Å deep: 21.28", "Hf bonded to 7 O, 2.2 Å deep: 21.59", "O bonded to H and 2 Hf, 0.6 Å deep: 536.22", "O bonded to 3 Hf, 1.3 Å deep: 534.75", "O bonded to 3 Hf, 1.2 Å deep: 535.15", "Hf bonded to 6 O, 1.9 Å deep: 21.52", "O bonded to 4 Hf, 2.8 Å deep: 535.51", "O bonded to 3 Hf, 2.0 Å deep: 534.75", "O bonded to 3 Hf, 1.7 Å deep: 535.11", "O bonded to 3 Hf, 3.2 Å deep: 535.19"], "structure": {"about": "In Å, with z along the outward normal. The atoms with lines are numbered, and the rest of the species and the slab's nearest atoms follow.", "cell_ang": [[11.87, 0.0, 0.0], [-4.945, 11.033, 0.0], [0.0, 0.0, 22.0]], "atoms": ["Cl1 0.00 0.00 0.00", "S2 4.98 1.25 0.19", "O3 5.96 0.34 -0.39", "Cl4 5.78 3.47 0.01", "Hf5 6.25 -0.20 -2.74", "O6 3.80 1.44 -0.73", "O7 2.39 -0.79 -1.36", "Hf8 6.75 3.80 -2.50", "H 1.89 -1.20 -0.63", "H 2.83 0.01 -1.00", "O 6.29 -0.42 -4.74", "O 7.76 2.90 -4.04", "O 8.03 5.37 -2.86", "O 8.25 0.38 -2.65", "O 5.79 1.87 -2.51", "O 8.47 2.99 -1.55", "O 7.36 -2.02 -2.87", "O 5.01 -1.82 -2.07", "O 4.97 3.89 -3.72", "O 5.69 5.69 -2.07", "O 4.14 0.20 -3.49", "Hf 3.29 -1.79 -3.21", "Hf 3.77 2.24 -2.96", "Hf 0.39 0.14 -2.47", "H 8.97 3.71 -1.08", "O 1.54 -0.82 -3.96", "O 1.81 1.65 -2.63", "O 2.03 -3.29 -2.57", "H -2.01 -1.92 -0.30", "O -0.42 -1.86 -2.34", "O 11.27 2.04 -2.15", "Hf 9.46 2.00 -3.13"]}, "run_times": ["the ground state of a slab in VASP, in PBEsol and then r²SCAN and then HSE06, with its answer to a field (130 atoms): 3,870 s on 16 vCPUs (AMD EPYC).", "a core hole of a slab in VASP, in PBEsol and then r²SCAN and then HSE06, 8 runs (130 atoms): 1,511 to 3,476 s each on 16 vCPUs (AMD EPYC, Intel Xeon)."]}